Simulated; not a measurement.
{"formula": "ZnS", "space_group": "P3m1", "property": "Bader charges", "method": {"name": "r²SCAN, with Bader's analysis of the density", "program": "our DFT code", "known_error": "In our tests on over 100 crystals, our DFT code's and VASP's mean charges of an element differed by 0.01 e in the median, and by about 0.3 e at most, in perchlorates, where our DFT code's match a calculation with all the electrons."}, "notes": ["A Bader charge is not an oxidation state: in a salt it's usually smaller, and in an alloy it also counts how the atoms share the space.", "Our own script averages the atoms' charges, and gives any maximum of the density on a bond between two like atoms of a non-metal or metalloid to those atoms.", "The remaining notes are on the crystal's structure and ground state.", "The gap in r²SCAN is typically 20 to 30% too narrow, by our tests."], "values": {"mean_charges_e": {"Zn": 0.97, "S": -0.97}, "mean_basin_volumes_Å3": {"Zn": 13.1, "S": 26.1}}, "structure": {"cell": {"a": 3.809, "c": 24.932}, "sites": [["Zn", "1a", 0, 0, 0], ["Zn", "1a", 0, 0, 0.2502], ["Zn", "1a", 0, 0, 0.5004], ["Zn", "1b", "1/3", "2/3", 0.125], ["Zn", "1b", "1/3", "2/3", 0.3754], ["Zn", "1b", "1/3", "2/3", 0.7502], ["Zn", "1c", "2/3", "1/3", 0.6252], ["Zn", "1c", "2/3", "1/3", 0.8752], ["S", "1a", 0, 0, 0.0936], ["S", "1a", 0, 0, 0.3439], ["S", "1a", 0, 0, 0.594], ["S", "1b", "1/3", "2/3", 0.2187], ["S", "1b", "1/3", "2/3", 0.4691], ["S", "1b", "1/3", "2/3", 0.8439], ["S", "1c", "2/3", "1/3", 0.7188], ["S", "1c", "2/3", "1/3", 0.9688]], "relaxed_in": "r²SCAN", "starting_structure": "a calculated one from the Materials Project"}, "ground_state": {"method": "r²SCAN", "program": "our DFT code", "energy_above_hull_meV_per_atom": 0, "magnetic_order": "none"}, "run_times": {"this_property": ["Our DFT code, r²SCAN single point with Bader charges (16 atoms, 144 k-points): 18 s on 4 vCPUs (AMD EPYC)."]}}